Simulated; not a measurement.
{"formula": "C30H28N2S16", "space_group": "P-1", "property": "relaxed structure and formation energy", "method": {"name": "r²SCAN+rVV10", "program": "dft", "known_error": "On molecular and organic crystals with hydrogen in our tests, none with a Hubbard U, it put 14 formation energies 0.1 eV per atom below their measured enthalpies, and made volumes 5% too small, on average. Its competing phases and elements may have used any of our builds. Put on one zero, their energies agreed within 0.13 meV per atom in nine of ten, but about one magnetic run in fifty ended in another state."}, "notes": ["The hull is built from a list of measured and predicted phases of these elements, in the same method. Most of those were relaxed by a learned potential and then loosely by DFT, which in a few left the potential's cell as it was.", "The formation energy leaves out zero-point energy, which matters with so much hydrogen.", "The cohesive energy is relative to free atoms, and not to free molecules.", "An organic compound can lie far above the hull and still keep, since its bonds change only over high barriers.", "The groups are judged by their atoms' distances, and leave out bonds to metals.", "A label such as C1 counts that element's sites, in the structure's order.", "The formation energy is relative to graphite, H₂ molecules, N₂ molecules and orthorhombic S₈.", "Our list of phases has no other structure of this formula, so none was compared."], "caution": "Some of these results are doubtful; see the notes after them.", "structure": {"cell": {"a": 7.406, "b": 7.677, "c": 17.17, "alpha": 89.41, "beta": 80.83, "gamma": 73.08}, "sites": [["C", "2i", -0.0038, 0.2908, 0.0579], ["C", "2i", 0.0517, 0.4015, 0.9996], ["C", "2i", 0.0509, 0.9895, 0.1211], ["C", "2i", 0.0987, 0.1072, 0.0565], ["C", "2i", 0.0998, 0.6935, 0.459], ["C", "2i", 0.1042, 0.2198, 0.2295], ["C", "2i", 0.1442, 0.4715, 0.7209], ["C", "2i", 0.1973, 0.3472, 0.2115], ["C", "2i", 0.2528, 0.0417, 0.9958], ["C", "2i", 0.2967, 0.1611, 0.9398], ["C", "2i", 0.3076, 0.3345, 0.7011], ["C", "2i", 0.3509, 0.8485, 0.3657], ["C", "2i", 0.4249, 0.5087, 0.1115], ["C", "2i", 0.4482, 0.9739, 0.3512], ["C", "2i", 0.5059, 0.7802, 0.5435], ["H", "2i", 0.0434, 0.2706, 0.5061], ["H", "2i", 0.0999, 0.9655, 0.8524], ["H", "2i", 0.0888, 0.8464, 0.1021], ["H", "2i", 0.1234, 0.6501, 0.8956], ["H", "2i", 0.1144, 0.5874, 0.4147], ["H", "2i", 0.2036, 0.6486, 0.4989], ["H", "2i", 0.3386, 0.9, 0.9919], ["H", "2i", 0.3159, 0.5393, 0.0734], ["H", "2i", 0.3549, 0.8528, 0.5622], ["H", "2i", 0.4154, 0.1123, 0.8915], ["H", "2i", 0.4033, 0.6212, 0.1536], ["H", "2i", 0.4336, 0.5142, 0.9237], ["H", "2i", 0.4386, 0.1669, 0.5114], ["H", "2i", 0.4783, 0.3644, 0.4649], ["N", "2i", 0.1999, 0.3376, 0.9411], ["S", "2i", 0.0763, 0.5704, 0.247], ["S", "2i", 0.1158, 0.9034, 0.4136], ["S", "2i", 0.1279, 0.7037, 0.7149], ["S", "2i", 0.1934, 0.9915, 0.1998], ["S", "2i", 0.3203, 0.1028, 0.705], ["S", "2i", 0.3578, 0.2039, 0.3792], ["S", "2i", 0.4305, 0.2992, 0.1615], ["S", "2i", 0.4692, 0.6264, 0.3281]], "relaxed_in": "r²SCAN+rVV10", "before_relaxation": {"source": "a measured one from the Crystallography Open Database", "space_group": "P-1", "cell": {"a": 7.484, "b": 7.769, "c": 17.707, "alpha": 88.97, "beta": 80.07, "gamma": 72.25}, "sites": [["C", "2i", 0.0025, 0.2947, 0.058], ["C", "2i", 0.0516, 0.4015, 1], ["C", "2i", 0.0564, 0.9981, 0.1219], ["C", "2i", 0.102, 0.113, 0.0572], ["C", "2i", 0.1024, 0.7011, 0.4533], ["C", "2i", 0.1075, 0.2257, 0.2259], ["C", "2i", 0.1409, 0.4683, 0.724], ["C", "2i", 0.2017, 0.3475, 0.2119], ["C", "2i", 0.2491, 0.0458, 0.9965], ["C", "2i", 0.2883, 0.1602, 0.9403], ["C", "2i", 0.3014, 0.3314, 0.7028], ["C", "2i", 0.3589, 0.8506, 0.3648], ["C", "2i", 0.4345, 0.4866, 0.1095], ["C", "2i", 0.4562, 0.9702, 0.3533], ["C", "2i", 0.4854, 0.7849, 0.5519], ["H", "2i", 0.0251, 0.2788, 0.5194], ["H", "2i", 0.0768, 0.9568, 0.8567], ["H", "2i", 0.0827, 0.8765, 0.1028], ["H", "2i", 0.098, 0.6546, 0.9021], ["H", "2i", 0.1308, 0.6081, 0.4142], ["H", "2i", 0.1905, 0.6642, 0.4884], ["H", "2i", 0.3209, 0.9243, 0.9935], ["H", "2i", 0.3469, 0.4962, 0.0748], ["H", "2i", 0.3545, 0.8388, 0.5753], ["H", "2i", 0.3869, 0.1118, 0.8995], ["H", "2i", 0.3944, 0.5944, 0.1417], ["H", "2i", 0.4403, 0.5282, 0.9191], ["H", "2i", 0.4865, 0.1531, 0.4938], ["H", "2i", 0.493, 0.3402, 0.4609], ["N", "2i", 0.1944, 0.3353, 0.9408], ["S", "2i", 0.0807, 0.5699, 0.2468], ["S", "2i", 0.1227, 0.9056, 0.4102], ["S", "2i", 0.1276, 0.6968, 0.723], ["S", "2i", 0.1966, 0.9978, 0.1969], ["S", "2i", 0.3137, 0.1035, 0.7021], ["S", "2i", 0.3641, 0.198, 0.3826], ["S", "2i", 0.4388, 0.2973, 0.1672], ["S", "2i", 0.4753, 0.6319, 0.3244]]}}, "values": {"formation_energy_eV_per_atom": 0.073, "energy_above_hull_meV_per_atom": 217, "cohesive_energy_eV_per_atom": 4.6, "band_gap_eV": 1.15, "gap_is_direct": false, "least_direct_gap_eV": 1.24, "density_g_per_cm3": 1.68, "volume_Å3_per_atom": 12.12, "magnetic_order": "none", "covalent_groups_of_non_metals_per_formula_unit": {"C30H28N2S16": 1}, "dimensions_of_bonding": 0, "is_polar": false, "nearest_neighbours_Å": {"C–H": 1.08, "C–N": 1.33, "C–C": 1.35, "C–S": 1.73}, "neighbours": {"C1 and C9": "1 H at 1.08 to 1.09 Å and 2 C at 1.39 to 1.40 Å (C–C–C 119°)", "C2": "1 N at 1.34 Å and 2 C at 1.40 and 1.48 Å", "C3": "2 H at 1.09 Å (109° apart), 1 C at 1.49 Å and 1 S at 1.84 Å (C–C–S 110°)", "C4": "3 C (2 at 1.39 and 1 at 1.49 Å)", "C5, C13 and C15": "3 H at 1.09 Å and 1 S at 1.81 to 1.82 Å", "C6, C7, C8, C11, C12 and C14": "1 C at 1.35 to 1.36 Å and 2 S at 1.73 to 1.76 Å", "C10": "1 H at 1.09 Å, 1 N at 1.33 Å and 1 C at 1.39 Å (N–C–C 123°)", "H1, H2, H3, H4, H5, H6, H7, H8, H9, H10, H11, H12, H13 and H14": "1 C at 1.08 to 1.09 Å", "N": "2 C at 1.33 and 1.34 Å (118° apart)", "S1, S2, S3, S4, S5, S6, S7 and S8": "2 C at 1.73 to 1.84 Å (95 to 103° apart)"}, "lowest_mixture_of_other_formulas": [{"formula": "CH4", "space_group": "I-43m", "share_of_atoms": 0.329, "formation_energy_eV_per_atom": -0.258, "structure_is_from": "the Materials Project"}, {"formula": "C", "share_of_atoms": 0.329}, {"formula": "(NH4)2S5", "space_group": "P2_1/c", "share_of_atoms": 0.197, "formation_energy_eV_per_atom": -0.3, "structure_is_from": "the Materials Project"}, {"formula": "S", "share_of_atoms": 0.145}], "energy_above_that_mixture_meV_per_atom": 217}, "measured": ["Measured at an unlisted temperature: a = 7.484 Å, b = 7.769 Å, c = 17.707 Å, α = 88.97°, β = 80.07° and γ = 72.25° (Kaboub et al., Acta Crystallographica E, 2008; COD 2220287). The relaxed volume is 4.5% smaller. In the measured cell, the relaxed fractional coordinates put every atom but H within 0.19 Å of its measured place, and every H within 0.42 Å. A measured place of H is often rough, above all where it was found with X-rays, which hardly see H and put it too near the atom that it is bonded to."], "notes_on_the_results": {"notes": ["DFT reaches this structure both by itself and after a learned potential has taken the relaxation's first steps. No distortion of lower symmetry was looked for, except any that an order of spins or orbitals brings, so the crystal may be unstable against one.", "The strongest bonds, judged by their lengths, form separate C₃₀H₂₈N₂S₁₆ groups, and the shortest contact between those is H–H at 2.35 Å. Between atoms other than H it is C–C at 3.30 Å.", "No moments survive from a start with parallel spins.", "The band gap is indirect, from the zone-boundary point k = (0, 0, 0.5) to the zone-boundary point k = (0.5, 0, 0.5). The least direct gap lies at the zone-boundary point k = (0, 0, 0.5). Here k is in the reciprocal axes of the conventional cell.", "In our tests on crystals of molecules, so narrow a gap in r²SCAN+rVV10 was typically 25 to 40% narrower than HSE06's, which may itself be too narrow."]}, "run_times": {"relaxation_and_ground_state": ["The learned potential PET-MAD, first guess at the structure, which DFT may not use (76 atoms): 39 s on 4 vCPUs (Intel Xeon).", "r²SCAN+rVV10 single point, 2 runs (76 atoms, 12 k-points, spin-polarised): 20 to 27 s each on 16 vCPUs (Intel Xeon).", "r²SCAN+rVV10 relaxation, 4 runs (76 atoms): from 17 s (12 k-points, 2 steps) to 78 s (12 k-points, 14 steps) on 16 vCPUs (Intel Xeon), summing to 2.9 min.", "r²SCAN+rVV10 single point with band energies, 2 runs (76 atoms, 12 k-points): 12 s (bands at 14 k-points) and 55 s (bands at 55 k-points) on 16 vCPUs.", "Together these used 80 vCPU-minutes."]}}